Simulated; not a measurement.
{"formula": "Ca2LaFe3O8", "space_group": "Pmc2_1", "property": "relaxed structure and formation energy", "method": {"name": "r²SCAN+U (U = 2.5 eV on Fe)", "program": "dft", "known_error": "On oxides and halides with a U in our tests, it missed measured formation enthalpies by 0.03 eV per atom and volumes by 1% on average. Its competing phases and elements may have used any of our builds. Put on one zero, their energies agreed within 0.13 meV per atom in nine of ten, but about one magnetic run in fifty ended in another state."}, "notes": ["A learned potential took the relaxation's first steps, and DFT finished it. No distortion of lower symmetry was looked for, except any that an order of spins or orbitals brings, so the crystal may be unstable against one.", "The hull is built from a list of measured and predicted phases of these elements, in the same method. Most of those were relaxed by a learned potential and then loosely by DFT, which in a few left the potential's cell as it was.", "The energies of the metals with a U, and of O₂, F₂ and Cl₂, each have a shift that is fitted to measured formation enthalpies.", "A label such as Fe1 counts that element's sites, in the structure's order.", "The formation energy is relative to fcc Ca, double hcp La, Fe's fitted energy and O₂'s fitted energy.", "Our list of phases has no other structure of this formula, so none was compared.", "Its gap is called direct or indirect in the zone of the magnetic cell, which is twice as large as the crystal's primitive cell and folds its bands.", "In our tests on oxides, the gap in r²SCAN with a U missed measured ones by 0.5 eV on average, and was about as often too wide as too narrow.", "r²SCAN+U can choose the wrong magnetic order, or give one to a crystal that really has none."], "values": {"formation_energy_eV_per_atom": -2.596, "energy_above_hull_meV_per_atom": 0, "band_gap_eV": 2.42, "gap_is_direct": false, "least_direct_gap_eV": 2.55, "density_g_per_cm3": 4.94, "volume_Å3_per_atom": 12.35, "magnetic_order": "antiferromagnetic", "kind_of_order_is_decided_in_this_method": true, "net_moment_μB_per_formula_unit": 0.0, "dimensions_of_bonding": 3, "is_polar": true, "nearest_neighbours_Å": {"Fe–O": 1.85, "Ca–O": 2.3, "La–O": 2.43}, "neighbours": {"Ca": "7 O (6 at 2.30 to 2.52 and 1 at 2.90 Å) [1 more O at 3.18 Å]", "La": "9 O at 2.43 to 3.00 Å [3 more O at 3.17 to 3.26 Å]", "Fe1": "4 O (2 at 1.85 and 2 at 1.92 Å) [FeO₄ tetrahedron, angles 106 to 119°]", "Fe2": "6 O at 1.95 to 2.10 Å [FeO₆ octahedron, angles 86 to 94°]", "O1": "2 Fe at 2.02 Å (159° apart) and 3 La (1 at 2.43, 1 at 2.60 and 1 at 3.00 Å)", "O2": "2 Fe at 1.92 Å (128° apart) and 2 Ca at 2.36 Å", "O3": "2 Fe at 2.03 and 2.04 Å (159° apart), 2 Ca at 2.43 and 2.90 Å and 2 La at 2.48 and 2.62 Å", "O4": "2 Fe at 1.95 and 1.96 Å (158° apart), 2 Ca at 2.33 and 2.52 Å and 1 La at 2.81 Å", "O5": "2 Fe at 1.85 and 2.10 Å and 2 Ca at 2.30 and 2.45 Å"}, "shortest_distances_of_other_pairs_Å": {"Ca–Fe": 3.02, "La–Fe": 3.28, "Fe–Fe": 3.45, "Ca–La": 3.56, "Ca–Ca": 3.74, "La–La": 3.85}, "lowest_mixture_of_other_formulas": [{"formula": "Ca2Fe2O5", "space_group": "Pnma", "share_of_atoms": 0.643, "formation_energy_eV_per_atom": -2.452, "structure_is_from": "the Materials Project"}, {"formula": "LaFeO3", "space_group": "Pnma", "share_of_atoms": 0.357, "formation_energy_eV_per_atom": -2.848, "structure_is_from": "the Materials Project"}], "energy_above_that_mixture_meV_per_atom": -3}, "structure": {"cell": {"a": 11.225, "b": 5.586, "c": 5.513}, "sites": [["Ca", "4c", 0.3158, 0.2269, 0], ["La", "2a", 0, 0.241, 0.0608], ["Fe", "2b", 0.5, 0.3145, 0.4804], ["Fe", "4c", 0.1768, 0.2601, 0.5332], ["O", "2a", 0, 0.3253, 0.5241], ["O", "2b", 0.5, 0.3788, 0.1379], ["O", "4c", 0.1485, 0.0244, 0.81], ["O", "4c", 0.2019, 0.4689, 0.2536], ["O", "4c", 0.358, 0.1708, 0.5684]], "relaxed_in": "r²SCAN+U (U = 2.5 eV on Fe)", "before_relaxation": {"source": "a calculated one from the Open Quantum Materials Database", "space_group": "Pmc2_1", "cell": {"a": 11.19, "b": 5.607, "c": 5.488}, "sites": [["Ca", "4c", 0.3155, 0.2263, 0], ["La", "2a", 0, 0.2417, 0.0517], ["Fe", "2b", 0.5, 0.315, 0.4756], ["Fe", "4c", 0.1768, 0.2598, 0.5305], ["O", "2a", 0, 0.3344, 0.5248], ["O", "2b", 0.5, 0.3724, 0.1248], ["O", "4c", 0.1458, 0.0178, 0.8011], ["O", "4c", 0.2055, 0.4752, 0.2582], ["O", "4c", 0.3588, 0.1665, 0.5688]]}}, "notes_on_the_results": {"notes": ["Through its 7 O, Ca shares faces with 1 La and 2 Fe, edges with 2 Ca and 2 Fe, and corners with 3 Ca, 3 La and 4 Fe. Through its 9 O, La shares faces with 2 Ca and 2 Fe, edges with 4 La and 6 Fe, and corners with 6 Ca and 2 La. Through its 4 O, Fe1 shares corners with 8 Ca and 4 Fe (Fe–O–Fe 128 to 135°). Through its 6 O, Fe2 shares faces with 2 Ca and 1 La, edges with 2 Ca and 3 La, and corners with 6 Fe (Fe–O–Fe 135 to 159°).", "Occupations of the d shells' natural orbitals, out of 1 for each spin, with U = 2.5 eV on Fe: Fe1, majority 1.00 × 2, 0.99 × 3 and minority 0.23 × 2, 0.20, 0.14, 0.13; Fe2, majority 1.00 × 3, 0.98 × 2 and minority 0.29, 0.27, 0.10 × 3."]}, "run_times": {"relaxation_and_ground_state": ["The learned potential PET-OMat, first guess at the structure, which DFT may not use (28 atoms): 11 s on 4 vCPUs (AMD EPYC).", "r²SCAN+U single point, 3 runs (28 atoms): from 33 s (60 k-points, light settings) to 60 s (24 k-points, spin-polarised) on 4 vCPUs (AMD EPYC), summing to 2.2 min.", "r²SCAN+U single point, 30 runs (spin-polarised): from 18 s (28 atoms, 60 k-points, light settings) to 49 s (56 atoms, 64 k-points) on 16 vCPUs (AMD EPYC), summing to 13 min.", "r²SCAN+U relaxation, 2 runs (spin-polarised, 6 steps): 32 s (56 atoms, 18 k-points) and 48 s (28 atoms, 60 k-points) on 16 vCPUs (AMD EPYC).", "r²SCAN+U single point with band energies, 3 runs (56 atoms, 64 k-points, spin-polarised): from 74 s (bands at 6 k-points) to 2.9 min (bands at 58 k-points) on 16 vCPUs (AMD EPYC), summing to 6.0 min.", "Together these used 5.6 vCPU-hours."]}}